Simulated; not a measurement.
{"property": "capture of carriers at a defect's level", "host": "4H-SiC", "formula": "SiC", "space_group": "P6_3mc", "defect": "Si on a site of C next to an interstitial N", "symbol": "Si_C–N_i", "level": "(0/-1)", "lies_on": "the quasi-cubic site of C", "method": "Every value is calculated by DFT, and not measured, in our plane-wave PAW DFT code. Each is under its method's name: the screened hybrid HSE06; DD-r²SCAN, which is r²SCAN with a share of 1/ε∞ = 0.151 of unscreened exact exchange; the middle-range hybrid HISS; or plain r²SCAN, whose gap is too narrow. The cell has 160 sites, on r²SCAN's lattice, with a shifted 2×2×2 k-mesh and smooth cutoffs centred on 480 eV (HSE06 and HISS) and 510 eV (DD-r²SCAN and r²SCAN). Each charge's start came from a search of many sites, shapes and spins in r²SCAN and HSE06, on an earlier build, or from further HSE06 relaxations that bettered it. HSE06 relaxed those starts. To find two states that a downhill path joins, one charge's structure is then given the other charge and relaxed. Each method relaxed both states at those spins, and followed each along the line through the minima, with closed shells kept unpolarised. Lower electronic states were searched for at both minima's structures, and not at the other points. The points take a looser SCF tolerance than the default, which moved a test's energy by under 0.2 meV. Where the carrier leaves its orbital on the defect, the difference of the two curves is extended as a straight line. Levels have Kumagai and Oba's correction (Phys. Rev. B 89, 195205), and count from that method's own band edges. The ions beyond the cell are added, as a second vibration that a point charge displaces, to the relaxation energies, Huang–Rhys factors, light, barriers and cross-sections. Cross-sections follow Alkauskas, Yan and Van de Walle (Phys. Rev. B 90, 075202), on each method's anharmonic curves. All take HSE06's electron–phonon coupling with the bands within 26 meV of the edge, uncorrected for the cell's charge, and a point charge's Sommerfeld factor at HSE06's harmonic mean mass. That analysis is by our own code. There is no spin–orbit coupling, dispersion term, vibrational entropy or narrowing of the gap by vibrations.", "lab_check": {"result": "This kind missed most of the marks that were set before it was compared with measurements. Only its levels passed. The figures are HSE06's, mostly for Si, Ge and GaN, and no gate oxide or silicon nitride was checked.", "levels": "Passed in HSE06 and DD-r²SCAN, and missed in the other two. 55 of 57 were found, and missed by 0.13 eV on average (10% of the gap), and by up to 0.67. DD-r²SCAN's missed by 0.13, HISS's by 0.18 and r²SCAN's by 0.28. Differences within a host missed by 0.14 eV, which is 90% of their mean size, though those over 0.2 eV had the right sign in 93% of pairs. The only three in oxides (Ga₂O₃ and ZnO) were all about 0.4 eV too shallow (34 to 71% of their depth). HSE06's gaps of GaN and AlN are 8% too narrow, and the other hybrids' 5 to 16% too wide. Oxides' gaps may be further off.", "relaxation_energies": "Missed. 20 were too large by 0.17 eV on average (53% of the measured mean), as an offset and not a factor, and the other hybrids' were larger still. In GaN about 0.07 eV of that comes from how the measured ones are defined. Changes within a host were good to 28%, and those over 0.1 eV had the right sign in 96% of pairs. Ten phonon energies were 37% too low, largely as they leave out the ions beyond the cell.", "light": "Missed. All 16 energies were too low, by 0.45 eV on average (17%; DD-r²SCAN's missed by 12% and HISS's by 11%) and by up to 1.3 in ZnO, though changes over 0.2 eV within a host all had the right sign. Ten widths in GaN were within 11% on average, but their order was unreliable.", "cross_sections": "Missed badly. 30 of 44 got a value. The 16 that release under three times their relaxation energy were off by a median factor of 10, and by up to 10⁵. The other 14 were off by a median factor of about 6,000, and by up to 10¹⁰ or more, nearly all too low, as were all 7 at attractive centres.", "barriers": "Missed. The cross-sections' own had a value for only 11, which missed by 0.02 eV on average, or as much as their size. Of the 16 classical barriers on the curves, 8 were under 0.1 eV, and the rest were 0.12 to 2.3 eV. So a high barrier or a small cross-section here doesn't show that the real capture is slow."}, "known_error": "A random sample, of 69 levels of 25 defects, was repeated in HSE06 in a cell about twice as large, at one k-point. In gaps over 2 eV the levels moved by 0.3% of the gap on average, the relaxation energies by 1.5% of their mean and the barriers by 5% of theirs. In narrower gaps those were 1.3%, 7% and 27%, the last mostly in a few cases. Cross-sections typically moved under twofold, but at worst by over 10⁵ (in Ge). By the later, fuller set of those repeats, about one in nine distances between the minima, and one in seven Huang–Rhys factors, moved by 10% or more. Searching 26 crossings in all coordinates changed their barriers by about 20% of their mean, and lowered 5 by over 0.1 eV. In a small cell, VASP's HSE06 repeated 172 sums of the two relaxation energies to 0.3% of their mean in the wider gaps, and to 0.5% in the narrower. In one more it ended in another electronic state, and was 55% higher. A barrier that rests on an extended curve is rough. Searching 61 defects again, with three times the random moves, found a lower state at 7 of their 183 stable charges (4%).", "definitions": "Q is the mass-weighted distance along the straight line from the higher charge's minimum (x = 0) to the lower's (x = 1). A charge's relaxation energy is its energy at the other's structure above its own minimum. Its phonon energy is from the cell's curvature along Q about that minimum, and its Huang–Rhys factor counts the phonons in its relaxation. A barrier on the curves is the least classical energy at which the two states meet, with the carrier at its band's edge. Tunnelling or a crossing off the line can make a real activation energy far lower, and a repulsive centre's field adds to it. Marcus's is (released − λ)²/4λ, for the mean relaxation energy λ, where the two are within twofold. A capture is inverted if it releases more than the final charge's relaxation energy. Light's energies are vertical ones, between the level and that band's edge. They're given where they lie in the gap and both charges keep the carrier on the defect, and don't show that it glows. A width is at half height, for a Gaussian. It takes one vibration along the line for all those in the cell, and so is narrower than they would give wherever soft and stiff ones both take part. A cross-section is for direct capture by many phonons alone, into one final structure, and is the coefficient over √(3kT/m), with the density-of-states mass. It leaves out capture through excited or hydrogen-like states, other vibrations, Auger capture and light, so a real one can be far larger. The carrier is taken to be in its band, though many oxides trap holes by themselves. A host's atom between the sites, with an empty site beside it, has sometimes just swung aside by about 1 Å, with its bonds whole. A small v is a vacancy.", "notes_with_values_in_HSE06_unless_they_name_another_method": ["Some of these results are doubtful; see the notes after them."], "band_gap_eV": {"HSE06": 3.14, "DD-r²SCAN": 3.5, "HISS": 3.68, "r²SCAN": 2.61}, "level_above_valence_band_eV": {"HSE06": 1.39, "DD-r²SCAN": 1.54, "HISS": 1.69, "r²SCAN": 1.04}, "distance_between_the_minima_u½Å": {"HSE06": 0.75, "DD-r²SCAN": 0.75, "HISS": 0.79, "r²SCAN": 0.7}, "longest_move_of_an_atom_Å": {"HSE06": 0.08, "DD-r²SCAN": 0.08, "HISS": 0.09, "r²SCAN": 0.08}, "part_of_each_relaxation_energy_from_ions_beyond_the_cell_eV": 0.09, "states": [{"charge": 0, "net_spin_μB": 1, "structure_in_HSE06": "One Si lies on a 4-fold site of C, with 4 Si at 2.18 to 2.36 Å. Those two atoms are 4.07 Å apart. Of the host's other atoms, these have drawn apart: Si–C from 1.89 to 2.83 Å.", "relaxation_energy_eV": {"HSE06": 0.35, "DD-r²SCAN": 0.36, "HISS": 0.41, "r²SCAN": 0.31}, "phonon_energy_meV": {"HSE06": 63, "DD-r²SCAN": 63, "HISS": 65, "r²SCAN": 62}, "Huang_Rhys_factor": {"HSE06": 4.9, "DD-r²SCAN": 5.0, "HISS": 5.7, "r²SCAN": 4.3}}, {"charge": -1, "net_spin_μB": 0, "structure_in_HSE06": "One Si lies on a 4-fold site of C, with 4 Si at 2.17 to 2.25 Å. Those two atoms are 4.01 Å apart. Of the host's other atoms, these have drawn apart: Si–C from 1.89 to 2.81 Å.", "relaxation_energy_eV": {"HSE06": 0.39, "DD-r²SCAN": 0.4, "HISS": 0.45, "r²SCAN": 0.35}, "phonon_energy_meV": {"HSE06": 69, "DD-r²SCAN": 70, "HISS": 71, "r²SCAN": 69}, "Huang_Rhys_factor": {"HSE06": 5.1, "DD-r²SCAN": 5.2, "HISS": 5.8, "r²SCAN": 4.5}}], "electron_capture": {"reaction": "Si_C–N_i(0) + e⁻ → Si_C–N_i(-1)", "centre": "neutral", "energy_released_eV": {"HSE06": 1.75, "DD-r²SCAN": 1.96, "HISS": 1.99, "r²SCAN": 1.57}, "Marcus's_barrier_eV": {"HSE06": 1.28, "DD-r²SCAN": 1.63, "HISS": 1.42, "r²SCAN": 1.16}, "emitted_light_eV": {"HSE06": 1.36, "DD-r²SCAN": 1.56, "HISS": 1.54, "r²SCAN": 1.22}, "its_width_at_0_K_eV": {"HSE06": 0.41, "DD-r²SCAN": 0.42, "HISS": 0.45, "r²SCAN": 0.4}, "absorbed_light_that_frees_the_carrier_eV": {"HSE06": 2.1, "DD-r²SCAN": 2.32, "HISS": 2.4, "r²SCAN": 1.89}, "doubts_on_the_cross_section": "In HSE06 the capture releases over three times its relaxation energy, where one vibration gives far too little, and other routes usually take over.", "direct_multiphonon_cross_section_at_300_K_cm²": {"HSE06": 2.9e-23, "DD-r²SCAN": 1.4e-24, "HISS": 4.3e-24, "r²SCAN": 1.8e-22}, "its_range_among_the_hybrids_in_decades": 1.3, "in_HSE06": {"coupling_eV_per_u½Å": 0.0057, "coupling_taken_at": "Si_C–N_i(-1)", "Sommerfeld_factor_at_300_K": 1.0, "coefficient_at_300_K_cm³_per_s": 5.6e-16, "cross_section_cm²": {"150 K": 2e-23, "450 K": 7.3e-23}, "its_activation_energy_near_300_K_eV": 0.04}}, "hole_capture": {"reaction": "Si_C–N_i(-1) + h⁺ → Si_C–N_i(0)", "centre": "attractive", "energy_released_eV": {"HSE06": 1.39, "DD-r²SCAN": 1.54, "HISS": 1.69, "r²SCAN": 1.04}, "barrier_rests_on_an_extended_curve_in": "HSE06, DD-r²SCAN, HISS and r²SCAN", "Marcus's_barrier_eV": {"HSE06": 0.7, "DD-r²SCAN": 0.88, "HISS": 0.93, "r²SCAN": 0.37}, "emitted_light_eV": {"HSE06": 1.04, "DD-r²SCAN": 1.18, "HISS": 1.28, "r²SCAN": 0.72}, "its_width_at_0_K_eV": {"HSE06": 0.38, "DD-r²SCAN": 0.38, "HISS": 0.41, "r²SCAN": 0.36}, "absorbed_light_that_frees_the_carrier_eV": {"HSE06": 1.78, "DD-r²SCAN": 1.94, "HISS": 2.14, "r²SCAN": 1.38}, "doubts_on_the_cross_section": "In HSE06 the capture releases over three times its relaxation energy, where one vibration gives far too little, and other routes usually take over. An attractive centre often captures much faster through its hydrogen-like states.", "direct_multiphonon_cross_section_at_300_K_cm²": {"HSE06": 1.5e-20, "DD-r²SCAN": 1.5e-21, "HISS": 5.3e-22, "r²SCAN": 1.1e-18}, "its_range_among_the_hybrids_in_decades": 1.5, "in_HSE06": {"coupling_eV_per_u½Å": 0.0037, "coupling_taken_at": "Si_C–N_i(0)", "Sommerfeld_factor_at_300_K": 13.0, "coefficient_at_300_K_cm³_per_s": 1.4e-13, "cross_section_cm²": {"150 K": 2.1e-20, "450 K": 1.9e-20}, "its_activation_energy_near_300_K_eV": 0.0}}, "agreement_between_methods": {"the_level_lies": {"in the gap's lower half": "HSE06, DD-r²SCAN, HISS and r²SCAN"}, "the_lower_barrier_on_the_curves_is": {"the hole's": "HSE06, DD-r²SCAN and r²SCAN", "the electron's": "HISS"}, "the_electron's_capture_is": {"inverted": "HSE06, DD-r²SCAN, HISS and r²SCAN"}, "the_hole's_capture_is": {"inverted": "HSE06, DD-r²SCAN, HISS and r²SCAN"}, "range_of_λ_among_the_hybrids_as_percent_of_its_mean": 15}, "atoms_in_HSE06": {"orbital_that_takes_the_carrier": "By Löwdin's projections at x = 0.5 and one k-point, which can make like atoms differ, it has 37% on Si1 (mostly p), 10% on C2 (mostly p), 7% on C4 (mostly p), 7% on C3 (mostly p) and 6% on Si3 (mostly p), and 5% on the half of the atoms that is furthest from the defect.", "bonds_and_near_distances_that_change_most_Å_from_0_to_-1": ["Si3–Si1 2.364 → 2.250", "Si3–N1 1.731 → 1.783", "Si7–C3 1.913 → 1.872", "Si8–C4 1.913 → 1.872", "Si2–C2 1.893 → 1.857", "C4–Si3 1.905 → 1.934"], "columns": "atom | place at x = 0, in Å from the defect's middle | move to x = 1, in Å | moments at x = 0 and 1, in μB", "nearest_atoms": ["Si1 | 0.24 0.14 2.02 | 0.00 0.00 -0.04 | 0.30 0.00", "N1 | -0.24 -0.14 -2.02 | 0.01 0.01 0.02 | 0.02 0.00", "C1 | 0.65 0.38 -2.97 | 0.00 0.00 0.00 | 0.01 0.00", "Si2 | -1.66 -0.96 -2.05 | 0.01 0.01 0.00 | 0.02 0.00", "Si3 | 0.14 0.08 -0.34 | 0.00 0.00 0.08 | 0.12 0.00", "Si4 | 0.25 -1.86 2.89 | 0.00 0.04 0.01 | 0.03 0.00", "Si5 | -1.49 1.15 2.89 | 0.03 -0.02 0.01 | 0.03 0.00", "Si6 | 1.99 1.15 2.87 | -0.03 -0.02 0.01 | 0.03 0.00", "Si7 | 0.38 2.08 -2.27 | 0.00 0.00 0.00 | 0.02 0.00", "Si8 | 1.99 -0.71 -2.27 | 0.00 0.00 0.00 | 0.02 0.00", "C2 | -1.52 -0.88 -0.16 | -0.03 -0.01 -0.04 | 0.08 0.00", "C3 | 0.28 1.98 -0.37 | 0.00 0.02 -0.04 | 0.06 0.00", "C4 | 1.86 -0.74 -0.37 | 0.02 -0.01 -0.04 | 0.06 0.00"]}, "curves_in_HSE06": {"columns": "x | Q in u½Å | the cell's energy in eV above its own minimum, of Si_C–N_i(0) | of Si_C–N_i(-1). Brackets mark a point that the curve leaves out, as one charge's electrons are changing their state there or before it, and a dash one that wasn't obtained.", "points": ["-3.20 | -2.39 | 2.597 | 4.436", "-2.34 | -1.74 | 1.396 | 2.925", "-1.52 | -1.13 | 0.596 | 1.743", "-0.73 | -0.54 | 0.138 | 0.857", "0.00 | 0.00 | 0.000 | 0.298", "0.25 | 0.19 | 0.016 | 0.170", "0.50 | 0.37 | 0.066 | 0.077", "0.75 | 0.56 | 0.149 | 0.019", "1.00 | 0.75 | 0.265 | 0.000", "1.67 | 1.25 | 0.743 | 0.148", "2.35 | 1.75 | (1.292) | 0.614", "3.01 | 2.24 | – | 1.415", "3.68 | 2.74 | – | 2.617"]}, "host_crystal": {"primitive_cell_Å": ["3.0779 0.0000 0.0000", "-1.5390 2.6655 0.0000", "0.0000 0.0000 10.0772"], "supercell_matrix": [[0, 4, 0], [2, -1, -1], [-5, -2, 0]], "nearest_image_Å": 12.3, "means_over_directions_in_r²SCAN": {"optical_permittivity": 6.64, "static_permittivity": 10.0, "mean_longitudinal_optical_phonon_meV": 121}, "masses_of_one_band_and_valley_in_HSE06": {"electron": {"density_of_states": 0.35, "harmonic_mean": 0.34}, "hole": {"density_of_states": 1.6, "harmonic_mean": 0.68}}}, "notes_on_the_results": {"notes_with_values_in_HSE06_unless_they_name_another_method": ["This Si_C–N_i(0) lies 0.36 eV above the lowest that was found at that charge, and so is metastable. The level between the two charges' lowest states is at 1.75 eV from the valence band's edge.", "At the charge 0 the two parts aren't bonded to each other, but lie on opposite sides of one Si.", "At the charge -1 the two parts aren't bonded to each other, but lie on opposite sides of one Si."]}, "run_times": ["HSE06 relaxation and search for lower electronic states in our DFT code, 4 runs (161 atoms): 23 to 37 s each on one H100.", "HSE06 in our DFT code: both charges' relaxations, the points of both curves, and the searches for lower electronic states (161 atoms): 223 s on one H100.", "HSE06 relaxation of the perfect supercell, and band edges in the primitive cell, in our DFT code (160 atoms): 14 s on one H200.", "HSE06 electron–phonon couplings with the band edges in our DFT code (161 atoms): 132 s on one H100.", "DD-r²SCAN in our DFT code: both charges' relaxations, the points of both curves, and the searches for lower electronic states (161 atoms): 243 s on one H100.", "DD-r²SCAN relaxation of the perfect supercell, and band edges in the primitive cell, in our DFT code (160 atoms): 15 s on one H200.", "HISS in our DFT code: both charges' relaxations, the points of both curves, and the searches for lower electronic states (161 atoms): 227 s on one H100.", "HISS relaxation of the perfect supercell, and band edges in the primitive cell, in our DFT code (160 atoms): 38 s on one H200.", "r²SCAN in our DFT code: both charges' relaxations, the points of both curves, and the searches for lower electronic states (161 atoms): 1,556 s on 32 vCPUs (AMD EPYC 9755).", "r²SCAN relaxation of the perfect supercell, and band edges in the primitive cell, in our DFT code (160 atoms): 17 s on 32 vCPUs (AMD EPYC)."]}